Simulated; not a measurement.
{"formula": "Mg8Pt2In", "space_group": "C2/m", "property": "relaxed structure and formation energy", "method": {"name": "r²SCAN", "program": "our DFT code", "known_error": "On alloys and other crystals with few anions or none in our tests, it missed measured formation enthalpies by 0.05 eV per atom and volumes by 1.5% on average. Its competing phases and elements may have used any of our builds. Put on one zero, their energies agreed within 0.13 meV per atom in nine of ten, but about one magnetic run in fifty ended in another state."}, "notes": ["A learned potential took the relaxation's first steps, and DFT finished it. No distortion of lower symmetry was looked for, except any that an order of spins or orbitals brings, so the crystal may be unstable against one.", "The values with spin–orbit coupling rest on a further run, with no atom moved. All the others leave it out. In our tests on six compounds, our DFT code and VASP differed by 0.01 eV per atom on average in the coupling's effect on the formation energy.", "The hull is built from a list of measured and predicted phases of these elements, in the same method. Most of those were relaxed by a learned potential and then loosely by DFT, which in a few left the potential's cell as it was.", "In our tests the cohesive energies of 22 transition metals missed by 0.4 eV per atom on average, and a compound carries its elements' errors in proportion.", "The states at the Fermi level are averaged over about 0.1 eV.", "A label such as Mg1 counts that element's sites, in the structure's order.", "The formation energy is relative to hcp Mg, fcc Pt and tetragonal In.", "Our list of phases has no other structure of this formula, so none was compared."], "caution": "Some of these results are doubtful; see the notes after them.", "values": {"formation_energy_eV_per_atom": -0.465, "energy_above_hull_meV_per_atom": 20, "cohesive_energy_eV_per_atom": 2.96, "band_gap_eV": 0.0, "states_at_fermi_level_per_eV_per_atom": 0.31, "unenhanced_sommerfeld_coefficient_mJ_per_K2_per_mol_of_atoms": 0.74, "density_g_per_cm3": 5.33, "volume_Å3_per_atom": 19.82, "magnetic_order": "none", "formation_energy_with_spin_orbit_eV_per_atom": -0.453, "band_gap_with_spin_orbit_eV": 0.0, "states_at_fermi_level_with_spin_orbit_per_eV_per_atom": 0.32, "dimensions_of_bonding": 3, "is_polar": false, "nearest_neighbours_Å": {"Mg–Pt": 2.64, "Mg–In": 2.94}, "neighbours": {"Mg1": "2 Pt at 2.65 Å (115° apart), 6 Mg at 2.92 to 3.06 Å and 1 In at 2.94 Å", "Mg2": "3 Pt (1 at 2.68 and 2 at 2.88 Å), 8 Mg at 2.95 to 3.24 Å and 1 In at 2.99 Å [distorted cuboctahedron]", "Mg3": "3 Pt (1 at 2.74 and 2 at 2.94 Å), 8 Mg at 2.92 to 3.50 Å and 2 In at 3.53 Å", "Mg4": "1 Pt at 2.64 Å, 9 Mg at 3.00 to 3.50 Å and 2 In at 3.00 Å [1 more Pt at 3.34 Å]", "Pt": "9 Mg at 2.64 to 2.94 Å", "In": "12 Mg (8 at 2.94 to 3.00 and 4 at 3.53 Å) [distorted cuboctahedron]"}, "lowest_mixture_of_other_formulas": [{"formula": "Mg3Pt", "space_group": "P6_3cm", "share_of_atoms": 0.606, "formation_energy_eV_per_atom": -0.62, "structure_is_from": "the Materials Project"}, {"formula": "Mg6PtIn2", "space_group": "P-62m", "share_of_atoms": 0.273, "formation_energy_eV_per_atom": -0.354, "structure_is_from": "Alexandria"}, {"formula": "Mg3In", "space_group": "Pm-3m", "share_of_atoms": 0.121, "formation_energy_eV_per_atom": -0.111, "structure_is_from": "the Materials Project"}], "energy_above_that_mixture_meV_per_atom": 20}, "structure": {"cell": {"a": 15.517, "b": 4.47, "c": 6.91, "beta": 114.52}, "sites": [["Mg", "4i", 0.1093, 0, 0.4641], ["Mg", "4i", 0.1782, 0, 0.9318], ["Mg", "4i", 0.3136, 0, 0.7213], ["Mg", "4i", 0.4722, 0, 0.2591], ["Pt", "4i", 0.3166, 0, 0.3269], ["In", "2a", 0, 0, 0]], "relaxed_in": "r²SCAN", "before_relaxation": {"source": "a calculated one from the Alexandria database", "space_group": "P1", "cell": {"a": 4.705, "b": 6.639, "c": 8.132, "alpha": 113.73, "beta": 105.77, "gamma": 90.86}, "sites": [["Mg", "1a", 0, 0, 0], ["Mg", "1a", 0.0282, 0.4829, 0.0676], ["Mg", "1a", 0.1363, 0.3381, 0.4105], ["Mg", "1a", 0.3766, 0.8255, 0.7524], ["Mg", "1a", 0.4075, 0.4086, 0.8197], ["Mg", "1a", 0.5811, 0.8982, 0.1808], ["Mg", "1a", 0.6696, 0.6117, 0.4104], ["Mg", "1a", 0.8052, 0.1284, 0.6355], ["Pt", "1a", 0.5456, 0.2416, 0.0838], ["Pt", "1a", 0.8746, 0.5689, 0.7374], ["In", "1a", 0.1892, 0.9003, 0.4094]]}}, "notes_on_the_results": {"notes": ["The crystal's relaxation moved far from the starting structure.", "The crystal's relaxation began in space group P1 with 11 atoms in the primitive cell, and ended within 0.03 Å of the higher symmetry of space group C2/m.", "No moments survive from a start with parallel spins."]}, "run_times": {"relaxation_and_ground_state": ["The learned potential PET-MAD, first guess at the structure, which DFT may not use (11 atoms): 13 s on 4 vCPUs (AMD EPYC).", "Our DFT code, r²SCAN single point (11 atoms, 48 k-points, spin-polarised): 27 s on 4 vCPUs (Intel Xeon).", "Our DFT code, r²SCAN single point, 2 runs (11 atoms, 200 k-points, light settings): 11 s and 21 s (spin-polarised) on 16 vCPUs (Intel Xeon).", "Our DFT code, r²SCAN relaxation, 2 runs (11 atoms): 51 s (432 k-points, 5 steps) and 81 s (200 k-points, 12 steps) on 16 vCPUs (Intel Xeon).", "Our DFT code, r²SCAN single point with band energies (11 atoms, 225 k-points, bands at 516 k-points): 28 s on 16 vCPUs (Intel Xeon).", "Our DFT code, r²SCAN single point with density of states (11 atoms, 112 k-points, 896-point k-mesh for the density of states): 37 s on 16 vCPUs (Intel Xeon).", "Our DFT code, r²SCAN+SOC single point with density of states (11 atoms, 112 k-points, 896-point k-mesh for the density of states): 42 s on 16 vCPUs (AMD EPYC).", "Together these used 75 vCPU-minutes."]}}